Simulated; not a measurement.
{"formula": "K2HgSiS4", "space_group": "C2", "property": "Bader charges", "method": {"name": "r²SCAN+rVV10, with Bader's analysis of the density", "program": "our DFT code", "known_error": "In our tests on over 100 crystals, our DFT code's and VASP's mean charges of an element differed by 0.01 e in the median, and by about 0.3 e at most, in perchlorates, where our DFT code's match a calculation with all the electrons."}, "notes": ["Sites are numbered by element in the order of the structure's list, and are given only where an element's atoms differ by 0.05 e or more.", "A Bader charge is not an oxidation state: in a salt it's usually smaller, and in an alloy it also counts how the atoms share the space.", "Our own script averages the atoms' charges, and gives any maximum of the density on a bond between two like atoms of a non-metal or metalloid to those atoms.", "The values leave out spin–orbit coupling.", "The remaining notes are on the crystal's structure and ground state.", "The gap in r²SCAN+rVV10 is typically 20 to 30% too narrow, by our tests."], "values": {"mean_charges_e": {"K": 0.83, "Hg": 0.58, "Si": 2.67, "S": -1.22}, "charges_of_unlike_sites_e": {"S1": -1.08, "S2": -1.37}, "mean_basin_volumes_Å3": {"K": 20.8, "Hg": 25.2, "Si": 6.0, "S": 32.1}}, "structure": {"cell": {"a": 9.877, "b": 7.876, "c": 6.868, "beta": 131.14}, "sites": [["K", "2a", 0, 0, 0], ["K", "2b", 0, 0.8653, 0.5], ["Hg", "2a", 0, 0.5188, 0], ["Si", "2b", 0, 0.3525, 0.5], ["S", "4c", 0.1523, 0.5168, 0.4484], ["S", "4c", 0.1862, 0.2224, 0.8513]], "relaxed_in": "r²SCAN+rVV10", "starting_structure": "a calculated one from the Alexandria database"}, "ground_state": {"method": "r²SCAN+rVV10", "program": "our DFT code", "energy_above_hull_meV_per_atom": 21, "magnetic_order": "none"}, "run_times": {"this_property": ["Our DFT code, r²SCAN+rVV10 single point with Bader charges (8 atoms, 192 k-points): 25 s on 4 vCPUs (Intel Xeon)."]}}